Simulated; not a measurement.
{"material": "amorphous Si₇₁P₁₅Mg₁₄ oxide", "nominal_atomic_percent": {"Mg": 4.77, "O": 65.93, "P": 5.11, "Si": 24.19}, "how_its_cells_were_made": "The learned potential PET-MAD-S 1.6 cooled 6 melts of about 100 atoms (starting temperature 4200 to 4300 K) at 92 to 95 K/ps, with its pressure corrected to DFT's, to 45% of their starting temperature, and then to 300 K in a few ps. VASP, in r²SCAN+rVV10 without spin, then relaxed each glass's atoms and volume at 0 K. Springs kept the hot anions from pairing. So fast a quench leaves more disorder than a real glass has, and the composition may really crystallise or unmix.", "cell": "Number 6 of 6. One cell's values scatter about the glass's.", "atoms_in_the_cell": {"Mg": 5, "O": 65, "P": 4, "Si": 25}, "structure": {"method": "A learned potential's quench, last relaxed in r²SCAN+rVV10 by our DFT code.", "cubic_cell_side_angstrom": 11.173, "positions_angstrom": {"Mg": [[0.81, 6.1, 5.1], [2.64, 0.88, 0.39], [6.95, 9.03, 8.63], [4.08, 9.92, 8.75], [9.71, 8.32, 0.3]], "O": [[10.34, 2.3, 2.01], [4.17, 6.46, 2.58], [0.54, 5.54, 6.99], [9.86, 4.63, 0.05], [4.81, 5.41, 4.84], [1.0, 2.98, 8.35], [10.65, 6.71, 3.83], [0.66, 1.08, 6.6], [1.8, 2.38, 2.02], [3.45, 4.13, 1.03], [5.04, 2.06, 0.44], [8.83, 8.12, 4.77], [2.91, 1.75, 5.27], [5.89, 4.46, 0.13], [4.61, 9.02, 2.95], [2.24, 2.42, 10.5], [9.87, 10.11, 7.56], [6.73, 0.97, 10.07], [2.64, 4.48, 3.49], [4.39, 3.3, 6.83], [1.51, 10.51, 11.1], [8.58, 0.6, 3.12], [9.76, 5.03, 8.6], [1.04, 4.9, 10.17], [3.69, 8.65, 0.54], [8.3, 8.21, 7.43], [7.32, 10.84, 7.57], [10.57, 7.4, 8.25], [8.88, 0.85, 5.88], [11.0, 6.96, 0.22], [5.13, 2.51, 9.14], [2.51, 6.74, 4.76], [5.41, 3.44, 2.62], [1.63, 10.74, 4.65], [5.75, 4.89, 8.59], [9.3, 8.26, 2.26], [8.78, 1.16, 0.34], [0.69, 0.39, 9.05], [2.19, 9.56, 8.82], [0.89, 4.84, 1.57], [5.17, 0.86, 6.46], [3.21, 4.35, 8.96], [6.84, 10.69, 5.01], [6.07, 7.82, 1.12], [10.99, 9.34, 9.71], [3.52, 11.12, 1.79], [2.96, 1.22, 7.8], [10.88, 9.2, 3.94], [7.69, 5.8, 10.05], [7.23, 4.66, 4.08], [6.96, 6.51, 5.97], [9.03, 1.11, 8.73], [0.5, 1.96, 4.23], [5.03, 6.69, 10.26], [5.53, 9.14, 9.9], [7.84, 2.91, 2.1], [5.3, 9.5, 7.19], [0.45, 0.07, 2.39], [1.99, 9.07, 2.56], [6.96, 2.1, 4.45], [6.45, 7.13, 3.58], [4.28, 0.33, 10.04], [8.63, 8.81, 9.8], [8.17, 3.23, 9.86], [9.45, 6.13, 6.39]], "P": [[9.92, 8.0, 3.6], [1.13, 10.18, 9.69], [10.43, 6.0, 7.6], [5.25, 1.43, 10.21]], "Si": [[7.85, 0.74, 4.59], [5.32, 7.63, 2.56], [2.17, 3.99, 2.02], [8.25, 1.63, 10.04], [3.44, 9.56, 1.92], [8.87, 0.18, 7.38], [9.74, 8.82, 8.6], [4.95, 3.59, 1.08], [5.06, 8.13, 11.04], [1.86, 3.65, 9.6], [0.99, 10.02, 3.35], [0.48, 1.66, 2.64], [6.86, 3.28, 3.34], [1.44, 1.07, 5.2], [8.88, 4.69, 9.97], [8.86, 1.69, 1.89], [1.34, 1.44, 8.02], [6.32, 5.9, 4.62], [0.14, 5.43, 0.24], [8.34, 7.32, 6.11], [3.88, 1.78, 6.56], [6.08, 5.5, 10.07], [4.57, 3.84, 8.33], [6.07, 10.69, 6.47], [3.49, 5.83, 3.95]]}}, "density": {"method": "The volume that VASP's r²SCAN+rVV10 gave after the learned potential's quench.", "known_error": "It was 4% from the measured density (root mean square) in 45 oxide glasses and dense films.", "g_per_cm3": 2.37}, "thermal_conductivity": {"method": "Calculated by the harmonic theory of Allen and Feldman, in r²SCAN+rVV10 without spin, by our plane-wave PAW DFT code. That relaxed the cell's atoms again at its volume, to 0.003 eV/Å, and found its force constants by perturbation theory, at 500 eV and Γ. They were interpolated to 4×4×4 wavevectors, with the long-ranged forces of the Born charges. A mode's diffusivity sums its couplings to the others by the heat flux, and we gave that sum's delta function a Gaussian's standard deviation of 1.5 meV, which is four spacings of the lower half of the modes. The modes have Bose–Einstein statistics, and the structure is frozen at every temperature. Anharmonicity, the long free paths of sound waves, any electrons' heat and a film's interfaces are left out.", "known_error": "It usually reads low, and it failed its check on films. For about 55 bulk oxide glasses at room temperature, it gave a median 0.8 of the measured value, and 0.65 to 1.1 for eight in ten. About a quarter of those were measured as diffusivities, which we multiplied by our own heat capacities. For 19 oxide and nitride films the median was 0.8 too, but that range was 0.5 to 1.6, and it predicted the changes between one laboratory's films no better than assuming none. In–Zn and In–Ga–Zn oxides read 0.45 to 0.75, and no oxide of Hf or Zr could be checked. Other temperatures are nearly unchecked, and the cold values can be much lower still, as Si₃N₄'s was at 100 K.", "at_300_k_w_per_m_k": 0.822, "along_x_y_and_z_at_300_k_w_per_m_k": [0.852, 0.713, 0.901], "by_temperature_w_per_m_k": {"100 K": 0.412, "150 K": 0.57, "200 K": 0.68, "250 K": 0.76, "300 K": 0.822, "400 K": 0.909, "500 K": 0.965, "600 K": 1.0}}, "dielectric_response": {"method": "Perturbation theory in r²SCAN+rVV10 by our DFT code, on a shifted 2×2×2 mesh, with the ions' part from the harmonic modes at Γ. One soft mode can dominate that part in a cell.", "known_error": "These weren't themselves checked against measurements. In 356 oxide cells both constants were a median 2% above those of a method in VASP, whose static constant erred by about 25% against measured oxides. That one was 1.6 to 1.8 times too high for five of nine films with much La or Zr, and only 0.4 to 0.6 of the four highest measured constants, those of Nb₂O₅, SrTa₂O₆, LaLuO₃ and a bismuth borate.", "electronic_dielectric_constant": 2.24, "static_dielectric_constant": 4.77, "mean_born_charges_e": {"Mg": 2.01, "O": -1.58, "P": 3.46, "Si": 3.15}}, "run_times": ["r²SCAN+rVV10 relaxation, perturbation theory with a field and Allen–Feldman sums in our DFT code (99 atoms): 480 s on 16 vCPUs (AMD EPYC)."]}